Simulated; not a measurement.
{"formula": "Rb2Bi2S3F2", "space_group": "C2/m", "property": "electric field gradients and quadrupole couplings", "method": {"name": "r²SCAN+rVV10", "program": "dft", "known_error": "In our tests on 74 crystals, 83 quadrupole couplings of various elements lay typically 10% from the measured ones, and within 25% four times in five, though small ones can be far off."}, "notes": ["The gradients are for atoms at rest. Vzz is the tensor's principal value of largest size. A coupling is the size of eQVzz/h, for the isotope's tabulated quadrupole moment Q (Stone, IAEA, INDC(NDS)-0833, 2021, and for Bi arXiv:2503.19488). A site's number counts its element's sites in the structure's order. The gradients are calculated with harder PAW data than usual, which can change the gradients at elements other than Bi by about a tenth.", "Spin–orbit coupling is left out, which can move the gradients at and beside Bi. In our tests it moved some heavy elements' by next to nothing, and Bi's in Bi₂Se₃ by over half.", "The remaining notes are on the crystal's structure and ground state.", "Without spin–orbit coupling, the gap in r²SCAN+rVV10 of a compound of Pb, Bi or Po can be far wider than the real one, as it is in PbTe and Bi₂Te₃.", "With spin–orbit coupling a gap in r²SCAN+rVV10 is usually too narrow, so it needn't be nearer the real one than the gap without."], "values": {"sites": {"Rb": {"Vzz_1e21_V_per_m2": -3.43, "asymmetry": 0.12, "isotope": "87Rb", "quadrupole_coupling_size_MHz": 11.1, "highest_NQR_line_MHz": 5.55}, "Bi": {"Vzz_1e21_V_per_m2": 28.2, "asymmetry": 0.0, "Vzz_axis": "along c (towards a neighbouring F)", "isotope": "209Bi", "quadrupole_coupling_size_MHz": 288, "highest_NQR_line_MHz": 48.0}, "S1": {"Vzz_1e21_V_per_m2": -10.1, "asymmetry": 0.15, "isotope": "33S", "quadrupole_coupling_size_MHz": 17.0, "highest_NQR_line_MHz": 8.53}, "S2": {"Vzz_1e21_V_per_m2": -3.44, "asymmetry": 0.41, "isotope": "33S", "quadrupole_coupling_size_MHz": 5.77, "highest_NQR_line_MHz": 2.96}, "F": {"Vzz_1e21_V_per_m2": 7.24, "asymmetry": 0.04}}}, "structure": {"cell": {"a": 13.872, "b": 4.01, "c": 9.614, "beta": 123.61}, "sites": [["Rb", "4i", 0.0872, 0, 0.4032], ["Bi", "4i", 0.3265, 0, 0.9052], ["S", "2a", 0, 0, 0], ["S", "4i", 0.3391, 0, 0.2221], ["F", "4i", 0.3113, 0, 0.6628]], "relaxed_in": "r²SCAN+rVV10", "starting_structure": "a calculated one, made by putting other elements into a structure from the Materials Project or the Crystallography Open Database and relaxing it with the learned potential PET-OMat"}, "ground_state": {"method": "r²SCAN+rVV10", "program": "dft", "energy_above_hull_meV_per_atom": 0, "magnetic_order": "none"}, "notes_on_the_results": {"notes": ["By Löwdin's projections, Bi's p orbital along the axis of Vzz holds 0.57 electrons, and the two across it 0.71 each on average. These counts move charge from anions to cations, so they compare only between sites with like neighbours, and to about 0.03 electron. In our tests an imbalance of under 0.2 electron followed the gradient poorly."]}, "run_times": {"this_property": ["r²SCAN+rVV10 single point with electric field gradients (9 atoms, 200 k-points, 800 eV cutoff): 21 s on 16 vCPUs (Intel Xeon).", "r²SCAN+rVV10 single point (9 atoms, 200 k-points): 12 s on 16 vCPUs (Intel Xeon).", "Together these used 8.8 vCPU-minutes."]}}